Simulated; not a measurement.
{"formula": "Mg2ScTaO6", "space_group": "R3", "property": "electronic permittivity and Born charges", "method": {"name": "HSE06 perturbation theory, with the ions held, on the structure from r²SCAN", "program": "dft", "known_error": "In our tests of HSE06 on 19 crystals without moments, the electronic permittivity was typically 2% from the measured one, and at worst 35% too low."}, "notes": ["The indices and the reflectance, at normal incidence, hold well below the gap and above the vibrations, and the polarisability is by Clausius and Mossotti's relation. A single permittivity is a mean over directions, and the single index and the reflectance follow from the mean electronic permittivity. The principal indices are listed lowest first, and the birefringence is their spread.", "Tensors have x along a and y in the plane of a and b, and a Born tensor is that of the atom at its site's listed position, with a row for each direction of the field. An element's sites are numbered in the structure's order.", "The structure's stability wasn't tested in HSE06.", "The values leave out spin–orbit coupling.", "The remaining notes are on the crystal's structure and ground state.", "In a wide-gap oxide of Ti, V, Nb, Ta, Mo or W, the gap in r²SCAN is typically 0 to 15% below the measured edge of absorption, by our tests.", "With spin–orbit coupling a gap in r²SCAN is usually too narrow, so it needn't be nearer the real one than the gap without."], "values": {"electronic_permittivity": 3.78, "refractive_index": 1.94, "principal_refractive_indices": [1.926, 1.954, 1.954], "birefringence": 0.028, "reflectance_below_the_gap": 0.103, "electronic_polarisability_Å3_per_formula_unit": 12.6, "electronic_permittivity_tensor": [[3.82, 0, 0], [0, 3.82, 0], [0, 0, 3.71]], "born_charges_e": [{"site": "Mg1", "mean": 2.15, "tensor": [[2.07, 0.27, 0], [-0.27, 2.07, 0], [0, 0, 2.3]]}, {"site": "Mg2", "mean": 2.04, "tensor": [[2.21, -0.13, 0], [0.13, 2.21, 0], [0, 0, 1.69]]}, {"site": "Sc", "mean": 4.12, "tensor": [[4.15, -0.63, 0], [0.63, 4.15, 0], [0, 0, 4.06]]}, {"site": "Ta", "mean": 6.17, "tensor": [[6.29, 0.58, 0], [-0.58, 6.29, 0], [0, 0, 5.92]]}, {"site": "O1", "mean": -2.41, "tensor": [[-1.84, 0.4, 0.33], [0.41, -3.13, -0.97], [0.42, -1.1, -2.26]]}, {"site": "O2", "mean": -2.41, "tensor": [[-2.83, 0.36, -0.96], [0.4, -2.01, 0.48], [-0.82, 0.5, -2.4]]}]}, "structure": {"cell": {"a": 5.201, "c": 14.052}, "sites": [["Mg", "3a", 0, 0, 0], ["Mg", "3a", 0, 0, 0.499], ["Sc", "3a", 0, 0, 0.7123], ["Ta", "3a", 0, 0, 0.2074], ["O", "9b", 0.0327, 0.3444, 0.2715], ["O", "9b", 0.0408, 0.6709, 0.7756]], "relaxed_in": "r²SCAN", "starting_structure": "a calculated one from the Alexandria database"}, "ground_state": {"method": "r²SCAN", "program": "dft", "energy_above_hull_meV_per_atom": 15, "magnetic_order": "none"}, "run_times": {"this_property": ["HSE06 single point (10 atoms, 25 k-points): 8 s on 16 vCPUs (AMD EPYC).", "HSE06 DFPT permittivity and Born charges with their ground state (10 atoms, 25 k-points, further k-points of its own for the field's response): 26 s on 16 vCPUs (AMD EPYC).", "Together these used 9.1 vCPU-minutes."]}}